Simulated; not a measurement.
{"formula": "Sr(NO3)2", "space_group": "Pa-3", "property": "the elastic constants, and the bulk, shear and Young's moduli", "method": {"name": "small strains, starting from the crystal as relaxed in PBEsol", "program": "our DFT code", "run_in": "PBEsol", "as_run": ["Our DFT code strained the relaxed crystal, in PBEsol."], "in_general": "The cell is strained slightly along each independent direction, its atoms are relaxed, and the elastic constants are read from the stresses, in the ground state's own method and magnetic order. The moduli are Hill's means for a dense polycrystal at 0 K. They say how a perfect crystal gives at first, and nothing of when it yields or breaks. Our DFT code, VASP or ABINIT gives the forces and stresses, and our own scripts fit the constants to them. Outside our DFT code they also relax the atoms, and they correct VASP's stress for its cutoff."}, "notes": ["Our DFT code strained the relaxed crystal, in PBEsol."], "structure": {"cell": {"a": 7.749}, "sites": [["Sr", "4a", 0, 0, 0], ["N", "8c", 0.3405, 0.3405, 0.3405], ["O", "24d", 0.0276, 0.7309, 0.7797]], "relaxed_in": "PBEsol", "starting_structure": "a measured one from the Crystallography Open Database"}, "values": {"bulk_modulus_in_GPa": 35, "shear_modulus_in_GPa": 13, "Young's_modulus_in_GPa": 36}, "notes_on_the_results": {"notes": ["Elastic constants in GPa (atoms relaxed under strains of about 1%): C₁₁ = 46.0, C₁₂ = 29.2, C₄₄ = 18.2.", "A polycrystal, by Hill's mean: bulk modulus 34.8 GPa, shear modulus 13.4 GPa, Young's modulus 35.5 GPa, Poisson's ratio 0.33."]}, "run_times": {"this_calculation": ["Our DFT code, PBEsol relaxation in a fixed cell for the elastic constants, 3 runs (36 atoms, 54 k-points): from 10 s (5 steps) to 34 s (7 steps) on 16 vCPUs (AMD EPYC), summing to 74 s."]}}